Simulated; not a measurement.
{"formula": "Zr6Rh7Ga16", "space_group": "Fm-3m", "property": "plasma frequency and Fermi velocity", "method": {"name": "r²SCAN", "program": "The DFT code and BoltzTraP2 26.3.1", "known_error": "In our tests on 28 metals, its plasma frequencies missed the measured ones by 13% in the median and were mostly too high, most of all in the magnets Fe and FeSn, at 1.7 and 2.6 times the measured."}, "notes": ["BoltzTraP2 interpolated the bands from 2024 irreducible k-points. The sums over the Fermi surface are at 300 K, without spin–orbit coupling. The plasma frequency is Drude's, unscreened. All electrons are taken to have one mean free path λ, which isn't calculated. Correlations that make electrons heavier are left out."], "structure": {"cell": {"a": 12.305}, "sites": [["Zr", "24e", 0.3028, 0, 0], ["Rh", "4a", 0, 0, 0], ["Rh", "24d", 0, 0.25, 0.25], ["Ga", "32f", 0.123, 0.123, 0.123], ["Ga", "32f", 0.3445, 0.3445, 0.3445]], "relaxed_in": "r²SCAN", "starting_structure": "a calculated one from the Materials Project"}, "values": {"plasma_frequency_eV": 2.27, "rms_fermi_velocity_1e5_m_per_s": 2.36, "resistivity_times_mean_free_path_1e-16_ohm_m2": 24.4}, "ground_state": {"method": "r²SCAN", "program": "dft", "energy_above_hull_meV_per_atom": 40, "magnetic_order": "none"}, "notes_on_the_results": {"notes": ["On their own k-mesh, these sums have 0.56 states per eV and atom at the Fermi level."]}, "run_times": {"this_property": ["r²SCAN single point with band energies, 15 runs (29 atoms, 5×5×5 k-mesh): from 12 s (bands at 16 k-points) to 3.0 min (bands at 674 k-points) on 16 vCPUs, summing to 24 min.", "BoltzTraP2, band interpolation and Boltzmann transport, 7 runs (29 atoms): from 3 s (11 bands, 29 irreducible k-points) to 74 s (11 bands, 2,024 irreducible k-points) on 4 vCPUs (Intel Xeon), summing to 1.8 min.", "Together these used 6.5 vCPU-hours."]}}